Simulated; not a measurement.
{"formula": "NdPt5", "space_group": "P6/mmm", "property": "Bader charges", "method": {"name": "r²SCAN, with Bader's analysis of the density", "program": "our DFT code", "known_error": "In our tests on ten compounds of lanthanides with 4f in the core, our DFT code's charge on the lanthanide was 0.03 to 0.08 e higher than VASP's, and no other element's differed by more."}, "notes": ["Sites are numbered by element in the order of the structure's list, and are given only where an element's atoms differ by 0.05 e or more.", "A Bader charge is not an oxidation state: in a salt it's usually smaller, and in an alloy it also counts how the atoms share the space.", "Our own script averages the atoms' charges, and gives any maximum of the density on a bond between two like atoms of a non-metal or metalloid to those atoms.", "Electrons between the atoms, as in an electride, count as an atom's unless the density has a maximum there.", "The values leave out spin–orbit coupling.", "The remaining notes are on the crystal's structure and ground state.", "Nd is calculated as trivalent, with its 4f electrons held in the core, so their moment and levels are left out. Its PAW file is pslibrary's, regenerated with an added f projector that was set by agreement with VASP.", "The ground state's values with spin–orbit coupling are our DFT code's without it, plus the changes that VASP finds in r²SCAN, since our DFT code can't add it with our PAW files that hold 4f electrons in the core."], "structure": {"cell": {"a": 5.375, "c": 4.415}, "sites": [["Nd", "1a", 0, 0, 0], ["Pt", "2c", "1/3", "2/3", 0], ["Pt", "3g", 0.5, 0, 0.5]], "relaxed_in": "r²SCAN", "starting_structure": "a measured one from the Crystallography Open Database"}, "values": {"mean_charges_e": {"Nd": 1.86, "Pt": -0.37}, "charges_of_unlike_sites_e": {"Pt1": -0.42, "Pt2": -0.34}, "mean_basin_volumes_Å3": {"Nd": 18.5, "Pt": 18.4}}, "ground_state": {"method": "r²SCAN", "program": "our DFT code", "energy_above_hull_meV_per_atom": 0, "magnetic_order_without_4f_moments": "none"}, "run_times": {"this_property": ["Our DFT code, r²SCAN single point with Bader charges (6 atoms, 891 k-points): 34 s on 4 vCPUs (Intel Xeon)."]}}